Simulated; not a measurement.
{"material": "amorphous Ge₂₈Sn₆Se₆₆", "family": "infrared chalcogenide glasses", "design": {"base": "Se", "second": "Sn", "second_percent": 6, "third": "Ge", "third_percent": 28, "fourth": null, "fourth_percent": 0}, "nominal_atomic_percent": {"Ge": 28.0, "Se": 66.0, "Sn": 6.0}, "method": "A learned potential (a NEP) cooled 6 melts of about 100 atoms (starting temperature 1200 K) at 0.7 K/ps, under 0.3 GPa, and another, PET-MAD, annealed them. r²SCAN+rVV10 then relaxed each glass's atoms and volume at 0 K. The melts were cooled under a load, which was chosen to bring six trial glasses near their measured densities. So fast a quench leaves more disorder than a real glass has, and the composition may really crystallise or unmix. VASP then calculated the cells in r²SCAN+rVV10 at one k-point, without spin. A cell counts as relaxed if no force is over 0.15 eV/Å. A learned potential proposes how the ions follow a strain or a field, and directions in which it slides are pinned. That can leave one cell's modulus a fifth too high. The moduli are Voigt's averages, an upper bound. Neighbours are counted within 0.4 Å of the sum of their covalent radii but not across four-membered rings, and their means are over the atoms. The mean bond length averages each kind of bond's median. The formation energy is from the elements' crystals and molecules, whose runs had their own cutoff and k-meshes, with no correction. The electrons' responses are plain r²SCAN's. The spectrum is of independent electrons on a finer mesh, with the empty bands raised by HSE06's shift. Tauc's line is fitted where α is 100,000 to 400,000 per cm. The index is at 1550 nm, from that spectrum alone. The index leaves out the defects' absorption, below the Tauc gap or under 0.25 eV in r²SCAN. A nearly gapless cell's index can be a fifth from the others'.", "check_against_measurements": {"summary": "Against measurements on chalcogenide films and glasses, this method's mean error, and its root-mean-square error in a change, were: density 3% low and 4% (32 cases, and 1 with no value); Young's modulus 14% low and 20% (32 cases); index 7% high and 11% (18 cases); dielectric constant κ 4% high and 24% (8 cases, and 2 with no value); Tauc gap 22% low and 29% (27 cases). Over amorphous materials of all sorts, they were 1% high and 2% for 50 bond lengths, and 1% high and 13% for 53 coordination numbers. Between like materials the Tauc gap did no better than predicting no change. There were too few cases to judge dielectric constant κ. No formation energy or thermal conductivity was compared.", "properties": {"density": {"bar": "met", "least_change_taken_as_resolved": "10%"}, "Young's modulus": {"bar": "missed, with an error in a change of 20%, against a bar of 13% and 44% for predicting no change", "least_change_taken_as_resolved": "22%"}, "refractive index": {"bar": "missed, with an error in a change of 11%, against a bar of 3.5% and 22% for predicting no change", "least_change_taken_as_resolved": "13%"}, "mean bond length": {"bar": "missed, with an error in a change of 2.7% among films, against a bar of 2% and 22% for predicting no change", "least_change_taken_as_resolved": "4%"}, "mean coordination number": {"bar": "missed, with an error in a change of 13% (15% among films), against a bar of 10% and 69% for predicting no change", "least_change_taken_as_resolved": "17%"}}, "failed": {"Tauc gap, between like materials": "an error in a change of 29%, against a bar of 9% and 24% for predicting no change"}}, "remarks": ["Tauc's line is fitted to the cells' mean r²SCAN spectrum of independent electrons, raised by that much, where α is 100,000 to 400,000 cm⁻¹."], "density_g_per_cm3": {"mean": 4.324, "standard_error": 0.029, "cells": 6}, "youngs_modulus_gpa": {"mean": 16.084, "standard_error": 0.61, "cells": 5}, "refractive_index": {"mean": 2.562, "standard_error": 0.005, "cells": 4}, "static_dielectric_constant": {"mean": 9.819, "standard_error": 0.152, "cells": 4}, "tauc_gap_ev": {"mean": 1.45, "standard_error": 0.099, "cells": 4}, "mean_coordination": {"mean": 2.657, "standard_error": 0.011, "cells": 6}, "mean_bond_length_angstrom": {"mean": 2.424, "standard_error": 0.009, "cells": 6}, "formation_energy_ev_per_atom": {"mean": -0.222, "standard_error": 0.003, "cells": 6}, "reuss_lower_bound_on_youngs_modulus_gpa": 13.233, "neighbours": {"Ge": {"Se": {"number": 3.929, "median_distance_angstrom": 2.38}}, "Se": {"Ge": {"number": 1.667, "median_distance_angstrom": 2.38}, "Se": {"number": 0.101, "median_distance_angstrom": 2.357}, "Sn": {"number": 0.293, "median_distance_angstrom": 2.681}}, "Sn": {"Ge": {"number": 0.028, "median_distance_angstrom": 2.911}, "Se": {"number": 3.222, "median_distance_angstrom": 2.681}}}, "spectrum": {"note": "Near and below the gap it includes the defect states that so fast a quench leaves.", "photon_energy_ev": [0.4, 0.9, 1.4, 1.9, 2.4, 2.9, 3.4, 3.9, 4.4], "epsilon_2": [0.0, 0.0, 0.062, 0.837, 2.405, 4.038, 5.416, 5.472, 6.069]}, "notes_on_the_results": {"remarks": ["Cell 4 gave no elastic constants. They came out unstable, which this method's noise can cause.", "HSE06's highest filled and lowest empty levels at Γ, which may be a defect's, lie 1.40, 1.44, 1.60, 1.19 eV apart in the cells. It puts the six levels on each side of the gap 0.53 eV further apart, on average, than r²SCAN does.", "The cells' own indices are 2.567, 2.572, 2.558, 2.549, and those cells' mean density is 4.355 g/cm³."]}, "run_times": ["melt and quench on a learned NEP in LAMMPS, and an anneal on PET-MAD-S 1.6, 6 runs (100 atoms): 1,309 to 1,763 s each on 4 vCPUs (AMD EPYC).", "r²SCAN+rVV10 relaxation in VASP, 6 runs (100 atoms): 742 to 2,562 s each on 16 vCPUs (AMD EPYC, Intel Xeon).", "r²SCAN response to a field in VASP, 4 runs (100 atoms): 1,327 to 2,559 s each on 16 vCPUs (AMD EPYC).", "r²SCAN+rVV10 force constants in VASP, 4 runs (100 atoms): 474 to 680 s each on 16 vCPUs (AMD EPYC).", "r²SCAN+rVV10 elastic constants in VASP, 5 runs (100 atoms): 827 to 1,641 s each on 16 vCPUs (AMD EPYC, Intel Xeon).", "HSE06 levels in VASP, 4 runs (100 atoms): 163 to 297 s each on 16 vCPUs (AMD EPYC).", "r²SCAN optical spectrum in VASP, 4 runs (100 atoms): 445 to 762 s each on 16 vCPUs (AMD EPYC).", "r²SCAN+rVV10 elastic constants in VASP, with no result: 1,107 s on 16 vCPUs (AMD EPYC)."]}